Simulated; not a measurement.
{"formula": "Tl2CaCl4", "space_group": "Pbca", "property": "relaxed structure and formation energy", "method": {"name": "r²SCAN+rVV10", "program": "our DFT code"}, "notes": ["A learned potential took the relaxation's first steps, and DFT finished it. No distortion of lower symmetry was looked for, except any that an order of spins or orbitals brings, so the crystal may be unstable against one.", "The values with spin–orbit coupling rest on a further run, with no atom moved. All the others leave it out. In our tests on six compounds, our DFT code and VASP differed by 0.01 eV per atom on average in the coupling's effect on the formation energy.", "The hull is built from a list of measured and predicted phases of these elements, in the same method. Most of those were relaxed by a learned potential and then loosely by DFT, which in a few left the potential's cell as it was.", "Without spin–orbit coupling, which lowers free atoms of Tl, Pb, Bi and Po, the cohesive energy is too high.", "A label such as Cl1 counts that element's sites, in the structure's order.", "The formation energy is relative to hcp Tl, fcc Ca and Cl₂ molecules.", "Without spin–orbit coupling, the gap in r²SCAN+rVV10 of a halide of Tl or Pb is typically about 10% too narrow.", "With spin–orbit coupling a gap in r²SCAN+rVV10 is usually too narrow, so it needn't be nearer the real one than the gap without."], "structure": {"cell": {"a": 6.949, "b": 7.65, "c": 16.448}, "sites": [["Tl", "8c", -0.0104, 0.0806, 0.3467], ["Ca", "4a", 0, 0, 0], ["Cl", "8c", 0.0775, 0.0176, 0.8382], ["Cl", "8c", 0.1787, 0.1904, 0.5246]], "relaxed_in": "r²SCAN+rVV10", "before_relaxation": {"source": "a calculated one from the Alexandria database", "space_group": "Pbca", "cell": {"a": 7.428, "b": 7.718, "c": 16.356}, "sites": [["Tl", "8c", 0.0118, 0.0692, 0.3501], ["Ca", "4a", 0, 0, 0], ["Cl", "8c", 0.0814, 0.0253, 0.837], ["Cl", "8c", 0.2, 0.2033, 0.5266]]}}, "values": {"formation_energy_eV_per_atom": -1.87, "energy_above_hull_meV_per_atom": 42, "cohesive_energy_eV_per_atom": 3.61, "band_gap_eV": 4.32, "gap_is_direct": false, "least_direct_gap_eV": 4.43, "density_g_per_cm3": 4.49, "volume_Å3_per_atom": 31.22, "magnetic_order": "none", "formation_energy_with_spin_orbit_eV_per_atom": -1.817, "band_gap_with_spin_orbit_eV": 4.0, "least_direct_gap_with_spin_orbit_eV": 4.12, "dimensions_of_bonding": 3, "is_polar": false, "nearest_neighbours_Å": {"Ca–Cl": 2.7, "Tl–Cl": 3.1}, "neighbours": {"Tl": "6 Cl at 3.10 to 3.50 Å [1 more Cl at 4.01 Å]", "Ca": "6 Cl (4 at 2.70 and 2 at 2.72 Å) [CaCl₆ octahedron, angles 86 to 94°]", "Cl1": "1 Ca at 2.72 Å and 3 Tl (1 at 3.10, 1 at 3.14 and 1 at 3.17 Å)", "Cl2": "2 Ca at 2.70 Å (146° apart) and 3 Tl (1 at 3.19, 1 at 3.32 and 1 at 3.50 Å)"}, "lowest_mixture_of_other_formulas": [{"formula": "TlCaCl3", "space_group": "Cmcm", "share_of_atoms": 0.714, "formation_energy_eV_per_atom": -2.191, "structure_is_from": "the Materials Project"}, {"formula": "TlCl", "space_group": "Pm-3m", "share_of_atoms": 0.286, "formation_energy_eV_per_atom": -1.214, "structure_is_from": "the Materials Project"}], "energy_above_that_mixture_meV_per_atom": 42}, "notes_on_the_results": {"notes": ["Through its 6 Cl, Tl shares a face with 1 Ca, edges with 1 Tl and 2 Ca, and corners with 10 Tl (Tl–Cl–Tl 97 to 155°) and 2 Ca. Through its 6 Cl, Ca shares faces with 2 Tl, edges with 4 Tl, and corners with 4 Tl and 4 Ca (Ca–Cl–Ca 146°).", "Another structure of this formula, one built by analogy in space group Pbam, lies 30 meV per atom below the crystal. That structure has a formation energy of −1.900 eV per atom and 29.6 Å³ per atom, and is listed with 14 atoms in its primitive cell. On its own mesh of k-points, that structure's gap is 3.5 eV in r²SCAN+rVV10.", "No moments survive from a start with parallel spins.", "The band gap is indirect, from a point near k = (0.47, 0, 0) to a point near k = (0.47, 0.45, 0.08). The least direct gap lies at a point near k = (0.47, 0.39, 0.08). Here k is in the reciprocal axes of the conventional cell."], "on_the_method": {"known_error": "On compounds with a large volume per atom in our tests, it missed measured formation enthalpies by 0.06 eV per atom and volumes by 1.7% on average. Its competing phases and elements may have used any of our builds. Put on one zero, their energies agreed within 0.13 meV per atom in nine of ten, but about one magnetic run in fifty ended in another state."}}, "run_times": {"relaxation_and_ground_state": ["The learned potential PET-MAD, first guess at the structure, which DFT may not use (28 atoms): 14 s on 4 vCPUs (AMD EPYC).", "Our DFT code, r²SCAN+rVV10 single point (28 atoms, 12 k-points, spin-polarised): 18 s on 16 vCPUs (Intel Xeon).", "Our DFT code, r²SCAN+rVV10 single point (28 atoms, 8 k-points): 30 s on 4 vCPUs (Intel Xeon).", "Our DFT code, r²SCAN+rVV10 relaxation, 2 runs (28 atoms): 22 s (48 k-points, 2 steps) and 31 s (12 k-points, 8 steps) on 16 vCPUs (Intel Xeon).", "Our DFT code, r²SCAN+rVV10 single point with band energies, 3 runs (28 atoms, 12 k-points): from 18 s (bands at 14 k-points) to 42 s (bands at 40 k-points) on 16 vCPUs (Intel Xeon), summing to 86 s.", "Our DFT code, r²SCAN+rVV10+SOC single point with band energies, 2 runs (28 atoms, 8 k-points): 45 s (with a search for the band edges over many further k-points) and 47 s (bands at 17 k-points) on 16 vCPUs (Intel Xeon).", "Together these used 69 vCPU-minutes."]}}